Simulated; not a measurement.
{"formula": "Hg5SeS4", "space_group": "P3m1", "property": "Seebeck coefficient against doping and temperature", "of": {"carriers": "holes"}, "method": {"name": "Boltzmann equation at a constant relaxation time, on r²SCAN's bands with spin–orbit coupling and without rVV10", "program": "The DFT code and BoltzTraP2 26.3.1", "known_error": "In our tests on six undoped semimetals at 300 K, it had the wrong sign in four, and missed the measured coefficients by 9 to 177 μV/K. In later tests with the DFT code on ScAs and WSi₂, whose bands overlap by over 1 eV, it had the right signs, and missed their small coefficients by up to 7 μV/K. In our tests on 18 doped crystals with gaps under 1 eV in r²SCAN, it missed 76 measured coefficients by 24 μV/K in the median, and nine in ten by under 100. Our checks add no k-points between the lines that a note describes, so a value can occasionally be off by several times what they show, above all where many bands cross near an edge, as in a supercell."}, "notes": ["The undoped values hang on the gap, and the coefficient above all on the assumption that electrons and holes have the same relaxation time.", "Each mass is that of one parabolic band with as many holes and the same conductivity or Seebeck coefficient. Those are of the holes alone, and count the undoped crystal's own among them.", "While one sign of carrier conducts, the coefficient depends on how the relaxation time changes with energy, and not on its length. The second set of values has scattering in proportion to the density of states, which in doped crystals missed measurements by more, nearly always falling short, and sometimes had the wrong sign.", "Doping only moves the Fermi level in the static crystal's bands, which is crude at 10²¹ per cm³. Phonon drag and polarons are left out, and whether the crystal can be so doped or so heated isn't calculated."], "caution": "Some of these results are doubtful; see the notes after them.", "values": {"net_doping_per_cm3": [1e+18, 1e+19, 1e+20, 1e+21], "seebeck_coefficient_microvolt_per_K": {"300 K": [-96, 9, 101, 40], "600 K": [-88, -65, 126, 76], "900 K": [-80, -69, 88, 108]}, "seebeck_coefficient_with_scattering_by_density_of_states_microvolt_per_K": {"300 K": [-142, -143, 19, 11], "600 K": [-113, -131, -128, 21], "900 K": [-93, -103, -151, 14]}, "seebeck_coefficient_by_axis_microvolt_per_K": {"a": {"300 K": [-94, 29, 106, 40], "600 K": [-74, -44, 143, 76], "900 K": [-63, -47, 118, 109]}, "c": {"300 K": [-102, -42, 24, null], "600 K": [-127, -131, -39, null], "900 K": [-130, -135, -122, null]}}, "conductivity_over_relaxation_time_1e18_per_ohm_m_s": {"300 K": [0.77, 0.63, 2.1, 18], "600 K": [2.1, 1.8, 2.4, 18], "900 K": [3.6, 3.4, 3.1, 17]}, "conductivity_over_relaxation_time_by_axis_1e18_per_ohm_m_s": {"a": {"300 K": [0.82, 0.68, 3.0, 26], "600 K": [2.4, 2.1, 3.3, 26], "900 K": [4.1, 3.8, 4.1, 26]}, "c": {"300 K": [0.65, 0.53, 0.4, null], "600 K": [1.7, 1.3, 0.67, null], "900 K": [2.8, 2.5, 1.2, null]}}, "undoped_seebeck_coefficient_microvolt_per_K": {"300 K": -104, "600 K": -90, "900 K": -81}, "undoped_seebeck_coefficient_with_scattering_by_density_of_states_microvolt_per_K": {"300 K": -140, "600 K": -111, "900 K": -91}, "undoped_seebeck_coefficient_by_axis_microvolt_per_K": {"a": {"300 K": -103, "600 K": -77, "900 K": -64}, "c": {"300 K": -108, "600 K": -126, "900 K": -129}}, "undoped_conductivity_over_relaxation_time_1e18_per_ohm_m_s": {"300 K": 0.81, "600 K": 2.2, "900 K": 3.7}, "undoped_conductivity_over_relaxation_time_by_axis_1e18_per_ohm_m_s": {"a": {"300 K": 0.88, "600 K": 2.4, "900 K": 4.1}, "c": {"300 K": 0.69, "600 K": 1.7, "900 K": 2.8}}, "undoped_carriers_of_each_sign_per_cm3": {"300 K": 3.9e+18, "600 K": 1.1e+19, "900 K": 2.1e+19}, "fermi_level_below_the_valence_band_top_eV": {"300 K": [0.0, 0.03, 0.12, 0.39], "600 K": [-0.04, -0.02, 0.1, 0.38], "900 K": [-0.09, -0.07, 0.06, 0.36]}, "conductivity_mass_in_electron_masses": {"300 K": [0.74, 0.86, 1.3, 1.6], "600 K": [1.1, 1.2, 1.3, 1.6], "900 K": [1.3, 1.3, 1.4, 1.6]}, "seebeck_mass_in_electron_masses": {"300 K": [0.42, 0.48, 0.81, 1.3], "600 K": [0.7, 0.71, 0.84, 1.3], "900 K": [0.87, 0.88, 0.95, 1.3]}, "highest_power_factor_over_relaxation_time_1e10_W_per_m_K2_s": {"300 K": 2.8, "600 K": 10, "900 K": 21}, "doping_at_that_power_factor_per_cm3": {"300 K": 1e+21, "600 K": 1e+21, "900 K": 1e+21}, "seebeck_coefficient_at_that_power_factor_microvolt_per_K": {"300 K": 40, "600 K": 76, "900 K": 108}, "with_a_coefficient_of_at_least_100_microvolt_per_K": {"highest_power_factor_over_relaxation_time_1e10_W_per_m_K2_s": {"300 K": 2.2, "600 K": 8.0}, "doping_at_that_power_factor_per_cm3": {"300 K": 1e+20, "600 K": 4e+20}, "seebeck_coefficient_at_that_power_factor_microvolt_per_K": {"300 K": 101, "600 K": 101}}, "gap_of_these_bands_eV": 0.0}, "structure": {"cell": {"a": 4.202, "c": 34.362}, "sites": [["Hg", "1a", 0, 0, 0], ["Hg", "1a", 0, 0, 0.1965], ["Hg", "1a", 0, 0, 0.3931], ["Hg", "1a", 0, 0, 0.5981], ["Hg", "1a", 0, 0, 0.8033], ["Hg", "1b", "1/3", "2/3", 0.0983], ["Hg", "1b", "1/3", "2/3", 0.2948], ["Hg", "1b", "1/3", "2/3", 0.491], ["Hg", "1b", "1/3", "2/3", 0.696], ["Hg", "1b", "1/3", "2/3", 0.9017], ["Se", "1a", 0, 0, 0.5206], ["Se", "1a", 0, 0, 0.7257], ["S", "1a", 0, 0, 0.1219], ["S", "1a", 0, 0, 0.3185], ["S", "1a", 0, 0, 0.9253], ["S", "1b", "1/3", "2/3", 0.0236], ["S", "1b", "1/3", "2/3", 0.2202], ["S", "1b", "1/3", "2/3", 0.4169], ["S", "1b", "1/3", "2/3", 0.622], ["S", "1b", "1/3", "2/3", 0.827]], "relaxed_in": "r²SCAN+rVV10", "starting_structure": "a calculated one from the Alexandria database"}, "ground_state": {"method": "r²SCAN+rVV10", "program": "dft", "energy_above_hull_meV_per_atom": 45, "magnetic_order": "none"}, "notes_on_the_results": {"notes": ["The undoped crystal's own electrons and holes change the coefficient by 10 μV/K or more up to 10¹⁹ per cm³ at 300 K, up to 10²⁰ at 600 K and up to 10²⁰ at 900 K, and the second set's often at heavier doping and lower temperature too. Those values, of which some even have their sign reversed, hang on the gap, and on giving electrons and holes the same relaxation time. r²SCAN can close a real gap.", "The bands have next to no gap or overlap, against a gap or overlap of under 0.05 eV without spin–orbit coupling. A narrow gap or an overlap can change much with the method, and these results with it.", "The sums count the calculated bands' states within 1.2 eV of the band edges, with BoltzTraP2's limit on the Fermi function's argument (fd._FD_XMAX) set to 60. For the second set, our script finds the mean squared velocity at each energy in bins of 0.005 meV, on up to eight randomly shifted k-meshes.", "BoltzTraP2 interpolated the bands from 336 k-points that symmetry leaves distinct, and misses further points near the edges by about 1 meV. The crystal's lattice planes lie up to 34.4 Å apart, so each k-point near a band edge was put on a line of 16 across the zone, at right angles to those planes. As a check, the sums were repeated with lines of half as many, and with a Fourier series that is smoother from one line to the next, and on a coarser mesh of the interpolated bands, each time with other random shifts. That changes the given tables of Seebeck coefficients and conductivities by 4% or less, with a coefficient's size taken as at least 86 μV/K and at most 500. Any that it changes by over 5%, or doesn't give, is null, as is an axis's coefficient wherever its conductivity is. So is any mass or power factor that rests on one, or itself changes by over 10%, or whose best doping isn't settled.", "If the real crystal has a gap, even HSE06 may leave it too narrow or closed, since the structure was relaxed without one, which can move the bonds that set it.", "The values without an axis are for grains of all orientations side by side. It can conduct under 5% as well along c as it does at best, so the coefficient there is of little use, and a few carriers of the other sign can set it.", "The highest power factor is sought among the dopings of 10¹⁷ to 10²¹ per cm³ that give the coefficient the carriers' own sign, and leave the Fermi level within 0.5 eV of the gap. At 300, 600 and 900 K it is still rising at one of those limits. At 300 and 600 K its coefficient is under 100 μV/K in size, so the carriers' own conduction of heat would leave a poor thermoelectric.", "The remaining notes are on the crystal's structure and ground state.", "The ground state's bands, in r²SCAN+rVV10, touch or overlap only slightly, and that functional can close a real gap."]}, "run_times": {"this_property": ["r²SCAN single point, 2 runs (20 atoms): 18 s (36 k-points) and 2.7 min (225 k-points) on 4 vCPUs (Intel Xeon).", "r²SCAN single point with band energies, 2 runs (20 atoms, 144 k-points): 29 s (bands at 64 k-points) and 62 s (bands at 170 k-points) on 16 vCPUs (AMD EPYC).", "r²SCAN single point with band energies (20 atoms, 144 k-points, bands at 7 k-points): 35 s on 4 vCPUs (AMD EPYC 9R45).", "r²SCAN+SOC single point with band energies, 4 runs (20 atoms, 144 k-points): from 70 s (bands at 19 k-points) to 91 s (bands at 30 k-points) on 16 vCPUs (AMD EPYC), summing to 5.1 min.", "r²SCAN+SOC single point with band energies, 2 runs (20 atoms, 144 k-points): 4.0 min (bands at 139 k-points) and 4.3 min (bands at 138 k-points) on 16 vCPUs (Intel Xeon).", "BoltzTraP2, band interpolation and Boltzmann transport, 4 runs (20 atoms, 48 bands): from 70 s (176 irreducible k-points) to 3.4 min (336 irreducible k-points) on 4 vCPUs (AMD EPYC), summing to 11 min.", "Together these used 4.9 vCPU-hours."]}}